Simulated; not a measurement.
{"formula": "RbGdSe2", "space_group": "R-3m", "property": "surface energy and band edges", "of": {"face": "(0 0 0 1)", "termination": "half a plane of Rb, with Se at 2.38 Å beneath it as cut"}, "method": {"name": "r²SCAN+rVV10 on a slab, with HSE06 for the band edges that are marked so", "program": "dft", "known_error": "Magnets with a gap are untested, and on ten faces of other crystals ionisation energies were on average 0.8 eV too low in r²SCAN and 0.4 eV off in HSE06, and up to 1.7 and 1.1 too low."}, "notes": ["The slab was started in the crystal's magnetic order, and no other was tried at the face.", "The moments are sizes, for each element's outermost atoms, however deep those lie. Each is within a sphere whose radius is about 0.4 of its atom's shortest bond, so a change in that bond at the face changes the value by that alone.", "The cut leaves half of one plane on each side, and a face that ends in a whole plane can have very different values.", "The cut breaks 19.3 Rb–Se (3.41 Å) bonds per nm², for the two new faces together.", "The slab's atoms weren't shaken in DFT, so any distortion that orders the orbitals at the face may have been missed. In our tests with a U on six faces whose ions have a choice of orbitals, shaking lowered two surface energies, by 12 and 23%.", "The slab is bare and stoichiometric. A learned potential (PET-OMat, with Tb for Gd) chose its cut and starting positions, from which r²SCAN+rVV10 relaxed it, with its middle held. A reconstruction may have been missed.", "The remaining notes are on the crystal's structure and ground state.", "The gap in r²SCAN+rVV10 is typically 20 to 30% too narrow, by our tests.", "r²SCAN+rVV10 can choose the wrong magnetic order, or give one to a crystal that really has none."], "values": {"surface_energy_J_per_m2": 0.57, "ionisation_energy_eV": 1.86, "electron_affinity_eV": -0.42, "ionisation_energy_hse06_eV": 2.14, "electron_affinity_hse06_eV": -0.6, "tensile_surface_stress_averaged_over_directions_N_per_m": 0.0, "outer_atoms_move_out_from_slab_middle_A": {"Rb": -0.31}, "moment_within_spheres_of_topmost_atoms_μB": {"Gd": 6.99}, "their_moment_within_spheres_in_the_crystal_μB": {"Gd": 6.99}}, "structure": {"cell": {"a": 4.242, "c": 23.685}, "sites": [["Rb", "3a", 0, 0, 0], ["Gd", "3b", 0, 0, 0.5], ["Se", "6c", 0, 0, 0.233]], "relaxed_in": "r²SCAN+rVV10", "starting_structure": "a measured one from the Crystallography Open Database", "slab": {"atoms": 48, "thickness_A": 23.7, "surface_cell": {"a": 7.35, "b": 8.48, "gamma": 90.0}}}, "ground_state": {"method": "r²SCAN+rVV10", "program": "dft", "energy_above_hull_meV_per_atom": 0, "magnetic_order": "antiferromagnetic"}, "notes_on_the_results": {"notes": ["The slab's lowest empty level lies 0.8 eV below the crystal's conduction band. It isn't counted as a state of the face, since it is bound by under 0.7 eV, if at all, and so probably spreads into the vacuum."]}, "run_times": {"this_property": ["The learned potential PET-OMat, first guess at the structure, which DFT may not use (8 atoms): 9 s on 4 vCPUs (AMD EPYC).", "The learned potential PET-OMat, screening and relaxations of candidate slabs, 3 runs (at most 96 atoms): from 27 s (1 face) to 2.2 min (13 faces) on 16 vCPUs (AMD EPYC), summing to 3.4 min.", "r²SCAN+rVV10 relaxation in a fixed cell, 6 runs (spin-polarised, cell with vacuum): from 43 s (32 atoms, 4 k-points, 4 steps) to 1.9 min (48 atoms, 4 k-points, 4 steps) on 16 vCPUs (Intel Xeon), summing to 8.5 min.", "r²SCAN+rVV10 single point, 11 runs (spin-polarised): from 12 s (16 atoms, 36 k-points) to 2.1 min (48 atoms, 9 k-points, cell with vacuum) on 16 vCPUs, summing to 10 min.", "r²SCAN+rVV10 single point (8 atoms, 48 k-points, spin-polarised): 33 s on 4 vCPUs (Intel Xeon).", "r²SCAN+rVV10 single point with band energies, 3 runs (48 atoms, spin-polarised, cell with vacuum): from 2.9 min to 5.3 min (both of those: 9 k-points, bands at 20 k-points) on 16 vCPUs (Intel Xeon), summing to 12 min.", "r²SCAN+rVV10 single point with band energies (8 atoms, 36 k-points, bands at 1 k-point, spin-polarised): 19 s on 4 vCPUs (Intel Xeon).", "HSE06 single point with band energies (8 atoms, 36 k-points, bands at 1 k-point, spin-polarised): 41 s on 16 vCPUs (Intel Xeon).", "PBEsol+U single point (8 atoms, 12 k-points, spin-polarised): 6 s on 4 vCPUs (AMD EPYC).", "HSE06 single point (8 atoms, 36 k-points, spin-polarised): 88 s on 16 vCPUs (AMD EPYC).", "HSE06 single point, 3 runs (32 atoms, 4 k-points, spin-polarised, cell with vacuum): 2.2 to 3.3 min each on 16 vCPUs (Intel Xeon), summing to 8.7 min.", "Together these used 12 vCPU-hours.", "These runs were for 3 cuts of its faces together."]}}